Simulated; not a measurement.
{"formula": "Y2Ir4GeSi3", "space_group": "P-4m2", "property": "plasma frequency and Fermi velocity", "method": {"name": "r²SCAN", "program": "The DFT code and BoltzTraP2 26.3.1", "known_error": "In our tests on 28 metals, its plasma frequencies missed the measured ones by 13% in the median and were mostly too high, most of all in the magnets Fe and FeSn, at 1.7 and 2.6 times the measured."}, "notes": ["BoltzTraP2 interpolated the bands from 312 irreducible k-points. The sums over the Fermi surface are at 300 K, without spin–orbit coupling. The plasma frequency is Drude's, unscreened. All electrons are taken to have one mean free path λ, which isn't calculated. Correlations that make electrons heavier are left out."], "structure": {"cell": {"a": 4.13, "c": 9.867}, "sites": [["Y", "2g", 0, 0.5, 0.2523], ["Ir", "1a", 0, 0, 0], ["Ir", "1b", 0.5, 0.5, 0], ["Ir", "2g", 0, 0.5, 0.6331], ["Ge", "1c", 0.5, 0.5, 0.5], ["Si", "1d", 0, 0, 0.5], ["Si", "2g", 0, 0.5, 0.871]], "relaxed_in": "r²SCAN", "starting_structure": "a calculated one from the Alexandria database"}, "values": {"plasma_frequency_eV": 4.03, "rms_fermi_velocity_1e5_m_per_s": 5.12, "resistivity_times_mean_free_path_1e-16_ohm_m2": 16.4, "lowest_plasma_frequency_eV": 2.11, "highest_plasma_frequency_eV": 4.71, "resistivity_times_mean_free_path_along_best_axis_1e-16_ohm_m2": 12.2, "resistivity_times_mean_free_path_along_worst_axis_1e-16_ohm_m2": 51.4}, "ground_state": {"method": "r²SCAN", "program": "dft", "energy_above_hull_meV_per_atom": 21, "magnetic_order": "none"}, "notes_on_the_results": {"notes": ["The plasma frequency is 4.71 eV in the ab plane and 2.11 along c, with a root mean square of 4.03. On their own k-mesh, these sums have 0.40 states per eV and atom at the Fermi level.", "The resistivity times λ is 12.2 × 10⁻¹⁶ Ω m² in the ab plane and 51.4 along c, with a harmonic mean of 16.4."]}, "run_times": {"this_property": ["r²SCAN single point with band energies (10 atoms, 256 k-points, bands at 56 k-points): 21 s on 4 vCPUs (AMD EPYC).", "r²SCAN single point with band energies, 4 runs (10 atoms, 256 k-points): from 14 s (bands at 126 k-points) to 25 s (bands at 320 k-points) on 16 vCPUs (AMD EPYC), summing to 73 s.", "BoltzTraP2, band interpolation and Boltzmann transport, 3 runs (10 atoms): from 3 s (6 bands, 56 irreducible k-points) to 4 s (7 bands, 312 irreducible k-points) on 4 vCPUs (AMD EPYC), summing to 11 s.", "Together these used 22 vCPU-minutes."]}}